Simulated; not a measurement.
{"step": "Ti(N(CH3)2)2Cl2* → Ti(CH3NCH2)(N(CH3)2)Cl2* + H*", "face": "C54-TiSi₂(131)", "about": "Part of a network of reactions for the thermal atomic layer deposition of TiSi2 on itself. The slab was cut from the crystal at rev-vdW-DF2's lattice (a = 4.805, b = 8.267, c = 8.541 Å), and is 7.5 Å thick, with its lowest 50% of atoms held and Si and Ti outermost. In rev-vdW-DF2 its surface energy is 10% above that of the lowest face that was tried, (111), at chemical potentials midway between those of the film's equilibria with its two neighbouring solids. In rev-vdW-DF2's tests of this slab with Cl, CO and an adatom, a finer k-mesh than the energies' moved an energy of adsorption by up to 0.01 eV (0.8%), a wider cell (where the site was the same) by 0.008 eV (0.5%), and more held layers by 0.01 eV (0.7%), where the percentages are of those energies' mean size. By rev-vdW-DF2's static energies this ending would take up more Si even at the film's Si-poor limit, so a lone fragment here binds to a face that would probably be partly covered. The film is taken to be this form of the crystal, though it may grow in another, or be amorphous.", "method": "Plane-wave PAW DFT in our DFT code. rev-vdW-DF2 made the structures and vibrations, from starts that learned potentials proposed, and r²SCAN+rVV10, optB88-vdW and RPBE are single points on those structures. optB88-vdW is close kin to rev-vdW-DF2, so their agreement shows little, and RPBE has no dispersion, so it binds large fragments too weakly. A star marks what is adsorbed. Each fragment is alone in its cell on a clean face, where a film that grows is crowded and rough. Energies are electronic, with no zero-point energy unless they say so. The slab is Ti24Si48, with its lowest 36 atoms held, in a cell of 1.11 nm² by 25 Å, with a dipole correction. Its k-mesh is 2×2 shifted for structures and 3×3 shifted for energies, which are extrapolated from a Gaussian smearing of 0.2 eV. Each energy had a search for lower electronic states. rev-vdW-DF2's also tested for a magnet, and the other methods have spin only where it found one. Wavenumbers are with the slab held still, so by the reduced mass the stretch of a bond to one of its atoms is too low, by up to about half where that atom is much the lighter. Reactants and products are each at their lowest found, and apart, from runs that aren't among those timed here. For a metal complex that any cycle doses, a whole silane, H2, O2, O3 and N2O, that is only among the forms in which it lands from the gas. Free molecules and solids were relaxed in rev-vdW-DF2 too, in cells and meshes of their own, and each method has one cutoff for them and the slab. Atoms count as bonded within 1.22 times the sum of their covalent radii plus 0.1 Å, and hollows of different stacking aren't told apart.", "search": "The learned potential PET-MAD began 18 scans and 40 guesses with the bonds half made, and refined the lowest, which it also tried at 24 other places. Another learned potential climbed from 32 copies of the lowest tops. DFT tried 3 of the lowest paths, and a lower one may exist. Moves between sites and conformers are taken to be faster than the step. One calculator jumped between all these structures, which is the likely cause of any warning on its trajectory's energy.", "known_errors": ["Against 15 barriers of small molecules on Ru, Rh, Ir and NiAl, derived from measurements (three are those of functionals that match molecular beams, one of them RPBE), the mean absolute error was 0.41 eV (46% of the mean size) in rev-vdW-DF2, 0.50 (55%) in r²SCAN+rVV10, 0.35 (39%) in optB88-vdW and 0.16 (18%) in RPBE. On average rev-vdW-DF2 put the 7 from the gas 0.56 eV (77%) too low, the 5 splittings on the surface 0.29 eV (31%) too low and the 3 recombinations 0.28 eV (22%) too high. In rev-vdW-DF2, 29 differences between them of over 0.2 eV (0.87 on average) were 58% off, and 86% had the right sign. So rev-vdW-DF2 missed our pass mark (0.2 eV and 25%, with differences under 50% off and 85% right in sign). RPBE met it. Trends between faces are barely tested. No measured case had a halogen, a precursor or a large ligand, or was on Mo or a silicide.", "In all 26 whole reactions that were checked against tabulated enthalpies (of metal halides, carbonyls and RuO₄), all four methods put the way from the gaseous precursor to the film too far uphill, by a mean 1.6 to 1.9 eV a molecule (47% to 57% of the mean size). Their spread doesn't show this error, and how it's shared among the steps is unknown.", "A random 162 steps were searched again on PET-MAD alone, about three times as hard and from another seed. In rev-vdW-DF2 its top was over 0.1 eV lower (about 14% of a typical barrier) in 24, and that much higher in 11. Only 10 of the lower ones were converged saddles that lead to the products, and those were at most 0.5 eV lower.", "As a test of the program alone, VASP made r²SCAN+rVV10 single points on the same structures for 1099 steps of smaller fragments without spin. Its barriers differed from our DFT code's by a mean 0.004 eV (0.6% of their mean size), and by at most 0.03."], "outcome": "The top is a saddle that was converged on DFT's forces, with a negative curvature along its mode. DFT relaxations from its two sides gave the structures before and after it. Those could stop at 0.05 eV/Å, so either may be a shelf and no true minimum.", "top_above_the_reactants_eV": {"rev-vdW-DF2": 0.97, "r²SCAN+rVV10": 1.14, "optB88-vdW": 1.02, "RPBE": 1.02, "range": "0.17 eV, 16% of their mean size (0.17 eV without RPBE)"}, "top_above_the_free_molecule_eV": {"rev-vdW-DF2": -2.33, "r²SCAN+rVV10": -2.41, "optB88-vdW": -2.31, "RPBE": 0.11, "range": "2.52 eV, 141% of their mean size (0.10 eV without RPBE)", "signs": "differ, but only by RPBE's"}, "reaction_energy_eV": {"rev-vdW-DF2": -0.11, "r²SCAN+rVV10": -0.05, "optB88-vdW": -0.08, "RPBE": 0.04, "range": "0.15 eV, of values near zero (0.06 eV without RPBE)", "signs": "differ, but only by RPBE's"}, "rates": {"about": "By transition-state theory, at kT/h over the highest in free energy of the top and the two sides, with no tunnelling, diffusion or count of equivalent paths. Where two fragments meet, a constant is per site, and is to be multiplied by both coverages. The adsorbate's atoms vibrate harmonically on a rigid slab, with imaginary modes and those under 50 cm⁻¹ raised to that, which understates the entropy of what is loosely bound.", "°C": [200, 300, 400], "forward": {"rev-vdW-DF2_zero_point_change_to_the_top_eV": -0.19, "rev-vdW-DF2_prefactor_over_the_top_at_300_°C_per_s": "3.6e+13", "log10_rate_constant_per_s": {"rev-vdW-DF2": [5.2, 6.7, 7.8], "r²SCAN+rVV10": [3.3, 5.2, 6.5], "optB88-vdW": [4.6, 6.2, 7.4], "RPBE": [4.7, 6.3, 7.4], "range": [1.9, 1.5, 1.3], "range_without_RPBE": [1.9, 1.5, 1.3]}}, "backward": {"rev-vdW-DF2_zero_point_change_to_the_top_eV": -0.03, "rev-vdW-DF2_prefactor_over_the_top_at_300_°C_per_s": "6.2e+13", "log10_rate_constant_per_s": {"rev-vdW-DF2": [2.5, 4.6, 6.0], "r²SCAN+rVV10": [1.4, 3.6, 5.2], "optB88-vdW": [2.4, 4.4, 5.9], "RPBE": [3.7, 5.5, 6.8], "range": [2.3, 1.9, 1.6], "range_without_RPBE": [1.1, 1.0, 0.8]}}, "from_the_gas": {"about": "Of an ideal gas that is trapped at every collision, and then either leaves or takes this step, on 15 sites a nm².", "collisions_per_site_and_s_at_10_Pa": [5600.0, 5100.0, 4700.0], "log10_chance_per_collision": {"rev-vdW-DF2": [0.0, 0.0, 0.0], "r²SCAN+rVV10": [0.0, 0.0, 0.0], "optB88-vdW": [0.0, 0.0, 0.0], "RPBE": [-7.9, -7.8, -7.7], "range": [7.9, 7.8, 7.7], "range_without_RPBE": [0.0, 0.0, 0.0]}}}, "in_rev-vdW-DF2": {"apart": {"Ti(N(CH3)2)2Cl2*": "Ti to 3 Si and 2 Ti; N to 1 Ti; C to 1 Ti; N to 1 Si; Cl to 1 Ti", "Ti(CH3NCH2)(N(CH3)2)Cl2*": "Ti to 2 Si and 3 Ti; C to 1 Si; N to 1 Ti (×2); C to 1 Ti; Cl to 1 Ti", "H*": "H to 2 Ti"}, "along_the_path": {"before": {"eV_against_the_top_on_the_structures_mesh": -0.77, "parting_C11–H12_Å": 1.13, "bonded": "Ti to 2 Si and 2 Ti; C to 1 Ti; N to 1 Ti; Cl to 1 Ti (×2)"}, "top": {"eV_against_the_top_on_the_structures_mesh": 0.0, "parting_C11–H12_Å": 2.03, "bonded": "Ti to 2 Si and 2 Ti; C to 1 Ti; H to 1 Si and 1 Ti; N to 1 Ti; Cl to 1 Ti (×2)"}, "after": {"eV_against_the_top_on_the_structures_mesh": -0.07, "parting_C11–H12_Å": 2.4, "bonded": "Ti to 2 Si and 2 Ti; C to 1 Ti; H to 1 Si and 2 Ti; N to 1 Ti; Cl to 1 Ti (×2)"}}, "at_the_top": {"bonds_to_the_slab_Å": {"Ti1–Si(s)": [2.52, 2.71], "Ti1–Ti(s)": [3.12, 3.13], "C11–Ti(s)": [2.28], "H12–Si(s)": [1.72], "H12–Ti(s)": [1.82], "N15–Ti(s)": [2.23], "Cl20–Ti(s)": [2.52], "Cl21–Ti(s)": [2.39]}, "own_bonds_Å": {"Ti1–N6": 1.89, "C2–N6": 1.44, "Ti1–C7": 2.51, "N6–C7": 1.45, "Ti1–N15": 2.12, "C11–N15": 1.39, "N15–C16": 1.47, "Ti1–Cl20": 2.53, "Ti1–Cl21": 2.56}, "bader_charge_e": -1.18, "bader_charges_e": {"Ti1": 1.63, "C2": 0.36, "N6": -1.06, "C7": 0.3, "C11": 0.2, "N15": -1.19, "C16": 0.3, "Cl20": -0.67, "Cl21": -0.67}, "work_function_eV": {"clean": 4.38, "with_it": 3.89}, "d_band_centre_of_the_bonded_atoms_when_clean_eV": 1.04, "largest_move_of_a_slab_atom_Å": 0.25, "wavenumbers_cm-1": "463i 57 69 79 85 101 110 126 147 161 175 183 199 205 218 231 241 270 277 289 311 321 328 351 434 499 537 607 846 889 928 1036 1044 1053 1072 1083 1088 1159 1185 1223 1235 1374 1384 1385 1409 1411 1416 1424 1428 1429 1434 1478 2813 2857 2887 2894 2895 2923 2947 2969 2987 3026 3085", "structure_Å": "Ti1 0.00 0.00 1.84; C2 0.26 -2.95 3.07; H3 -0.37 -3.40 3.85; H4 1.32 -3.17 3.33; H5 0.04 -3.45 2.11; N6 0.04 -1.53 2.95; C7 0.16 -0.82 4.21; H8 -0.65 -1.08 4.91; H9 1.14 -1.00 4.70; H10 0.09 0.28 4.06; C11 -2.88 -0.87 2.32; H12 -3.15 -2.05 0.69; H13 -3.89 -0.73 2.70; H14 -2.37 -1.79 2.62; N15 -2.08 0.25 2.16; C16 -2.67 1.48 2.71; H17 -2.21 2.37 2.27; H18 -3.76 1.52 2.53; H19 -2.50 1.50 3.81; Cl20 2.53 -0.14 1.94; Cl21 0.57 2.44 2.37; Si(s) -0.47 0.86 -0.69; Ti(s) 2.02 -0.19 -0.53; Ti(s) -2.56 -0.44 0.10; Si(s) -0.09 -1.60 -0.10; Si(s) -4.16 -2.46 -0.64; Ti(s) 1.02 2.80 0.05"}}, "doubts": ["Some of these results are doubtful; see the notes after them."], "notes_on_the_results": {"doubts": ["On PET-MAD the molecule broke as it landed in 18 of 112 tries, so it probably also has a faster way to split than this one."]}, "run_times": ["a search for a fragment's poses with the learned potential PET-MAD (93 atoms): 1,150 s on 16 vCPUs (AMD EPYC).", "a search for a step's saddles with the learned potential PET-MAD (93 atoms): 979 s on 16 vCPUs (AMD EPYC).", "rev-vdW-DF2 search for a saddle and its ends in our DFT code, with the learned potential PET-MAD choosing the steps (93 atoms): 606 s on 16 vCPUs (AMD EPYC).", "rev-vdW-DF2 relaxation of a slab in our DFT code (72 atoms): 31 s on 16 vCPUs (AMD EPYC).", "rev-vdW-DF2 single point on a slab in our DFT code, with a search for lower electronic states, 3 runs (72 to 93 atoms): 14 to 478 s each on 16 vCPUs (AMD EPYC, Intel Xeon).", "r²SCAN+rVV10 single point on a slab in our DFT code, with a search for lower electronic states, 2 runs (72 to 93 atoms): 104 to 227 s each on 16 vCPUs (AMD EPYC, Intel Xeon).", "optB88-vdW single point on a slab in our DFT code, with a search for lower electronic states, 2 runs (72 to 93 atoms): 31 to 74 s each on 16 vCPUs (AMD EPYC).", "RPBE single point on a slab in our DFT code, with a search for lower electronic states, 2 runs (72 to 93 atoms): 39 to 40 s each on 16 vCPUs (Intel Xeon).", "searches for saddles and their ends with a learned potential, and not DFT (93 atoms): 24 s on one shared H100.", "rev-vdW-DF2 force constants of an adsorbate by finite differences in our DFT code, 4 runs (93 atoms): 271 to 1,598 s each on 16 vCPUs (AMD EPYC, Intel Xeon)."]}